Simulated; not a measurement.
{"property": "how strain changes a hop's barrier", "host": "zinc-blende CdTe", "formula": "CdTe", "defect": "an interstitial Si", "symbol": "Si_i", "method": "Plane-wave PAW DFT, in a supercell of 256 sites with one k-point away from Γ, Gaussian smearing of 0.01 eV and no symmetry, at 0 K and without vibrations, dispersion or spin–orbit coupling. The starts are the lowest form and the highest saddle of the lowest path for long-range travel that a search with elastic bands had found in r²SCAN, without strain and with an older build. r²SCAN relaxed the atoms to 0.005 eV/Å without strain, and to 0.01 at each strain of the series. The saddle, to twice those forces, came from a minimum-mode search that tested its curvature and order once but not its ends, and was mostly followed by relaxations across that mode and our own Newton steps along it. HSE06 and PBEsol each moved the atoms again, without strain. Each method has its own lattice and elastic constants, and its cutoff's middle is 450 eV in r²SCAN, 390 eV in HSE06 and 390 eV in PBEsol. Each relaxed cell was searched for lower electronic states. A strained one starts from the unstrained structure and magnetic order, so another form may come lower under strain. Dipoles come from the stress less the perfect supercell's, averaged over the defect's own symmetry.", "known_error": "This kind missed its check against measurements. The main methods missed five measured migration volumes, all small, by 93% of their mean size on average. Only one was in a host with a gap, germanium, where r²SCAN has the right sign but over twice the size. No saddle's anisotropy was checked. A migration volume can depend on the supercell's size, mostly in oxides and Ge. In r²SCAN a larger supercell changed 13 of 77 migration volumes by over 10% and 0.5 Å³, with a median of 19% among those. Ten of them were among the 32 in oxides, and two among the five in Ge.", "definitions": "Strain and stress are positive in tension. The conventional cell's a lies along x and its b in the plane of x and y, and tensors are listed as xx, yy, zz, yz, xz and xy. The elastic dipole is minus the formation energy's slope in the strain, with the atoms' chemical potentials fixed. The relaxation volume is that energy's slope in the pressure, where 1 Å³ is 6.24 meV/GPa. It's the crystal's change of volume at a fixed number of sites. An atom's listed neighbours are only its nearest, and may leave out bonds that are over about a tenth longer. The barrier is the saddle's energy over the lowest form's, which needn't lie beside it, and leaves out the defect's formation. The migration dipole is the saddle's less the mean over the lowest form's orientations, and a positive migration volume means that pressure raises the barrier. Under biaxial strain the crystal is a film on the named plane with a free face, and under uniaxial stress a bar along the named direction with free sides, both by linear elasticity. Slopes are for the printed orientation under each equivalent plane or direction. The series takes at each sign the one that lowers the energy most, as if the defect could turn, and does so for the form and the saddle separately, so it gives the easiest copy of this hop, which needn't be enough for long-range travel. The barrier's slopes hold only while a strain splits the lowest form's orientations by less than kT.", "notes": ["Another path's top lay within 0.15 eV of this saddle, and could come lower under strain.", "This charge needn't be the stable one at a given Fermi level.", "At a biaxial strain of +2% in r²SCAN, the saddle may have changed its form, as an atom moved 0.33 Å."], "host_crystal": {"space_group": "F-43m", "a_b_c_Å": {"r²SCAN": [6.557, 6.557, 6.557], "HSE06": [6.564, 6.564, 6.564], "PBEsol": [6.489, 6.489, 6.489]}, "volume_per_atom_Å3": {"r²SCAN": 35.25, "HSE06": 35.35, "PBEsol": 34.16}, "bulk_modulus_GPa": {"r²SCAN": 40, "HSE06": 40, "PBEsol": 41}, "elastic_constants_in_r²SCAN_GPa": {"C11": 52, "C12": 35, "C44": 20}, "band_gap_eV": {"r²SCAN": 1.17, "HSE06": 1.5, "PBEsol": 0.65}, "gap_under_pressure_meV_per_GPa": {"r²SCAN": 79.7, "HSE06": 86.0, "PBEsol": 70.5}}, "lowest_form": {"charge": 0, "net_spin_μB": 0, "structure_in_r²SCAN": {"point_group_within_0.04_Å": "m", "in_words": "One Si lies between the sites, with 2 Cd at 2.48 to 2.61 Å and 2 Te at 2.63 Å. One Cd lies between the sites, with 1 Si at 2.48 Å and 2 Te at 2.72 to 2.86 Å. One Cd lies between the sites, with 1 Si at 2.61 Å and 3 Te at 2.85 to 2.92 Å. A site of Cd, which in the perfect crystal has 4 neighbours at a mean 2.84 Å, is empty, with 2 Te at 3.06 Å and 2 Te at 3.41 to 3.42 Å from its middle. A site of Cd, which in the perfect crystal has 4 neighbours at a mean 2.84 Å, is empty, with 1 Te at 2.53 Å and 3 Te at 2.89 to 2.98 Å from its middle. The host's other largest moves are Te by 0.64 Å, Te by 0.59 Å, Te by 0.39 Å and Te by 0.39 Å.", "nearest_atoms_Å": ["Cd 1.31 -1.31 1.36", "Si 0.65 -0.65 -0.94", "Cd -1.17 1.17 -0.55", "Te -3.47 3.48 1.55", "Te -0.41 -2.84 -1.96", "Te 2.84 0.41 -1.96", "Te 3.15 -3.14 2.16", "Te -3.68 0.36 -1.63", "Te -0.36 3.68 -1.63", "Te -0.61 0.61 2.26"]}, "Bader_charges_and_volumes_in_r²SCAN": "Si +0.23 e and 22.7 Å³; Cd +0.41 e and 29.2 Å³; Cd +0.53 e and 24.1 Å³; the perfect host's Cd +0.62 e and 24.9 Å³; the perfect host's Te -0.62 e and 45.6 Å³", "elastic_dipole_eV": {"r²SCAN": [4.6, 4.6, 10.6, -0.7, 0.7, -1.5], "HSE06": [4.7, 4.7, 11.1, -0.6, 0.6, -1.4], "PBEsol": [3.9, 3.9, 9.5, -0.9, 0.9, -0.9]}, "relaxation_volume_Å3": {"r²SCAN": 26.1, "HSE06": 27.6, "PBEsol": 22.3}}, "saddle": {"charge": 0, "net_spin_μB": 0, "structure_in_r²SCAN": {"point_group_within_0.04_Å": "1", "in_words": "One Si lies between the sites, with 1 Cd at 2.52 Å and 1 Te at 2.62 Å. One Te has 1 Si at 2.62 Å and 3 Cd at 2.86 to 2.91 Å, and lies 0.83 Å from a site of Te, which in the perfect crystal has 4 neighbours at a mean 2.84 Å. The host's other largest moves are Cd by 0.73 Å, Te by 0.45 Å, Cd by 0.43 Å and Te by 0.36 Å.", "nearest_atoms_Å": ["Te -1.06 0.17 -0.74", "Si 1.06 -0.17 0.74", "Cd 1.70 2.26 0.70", "Cd -2.20 2.38 -2.16", "Cd -2.40 -1.29 1.33", "Cd 1.10 -1.06 -2.26", "Te -0.26 3.72 2.63", "Te 3.07 4.24 -0.59"]}, "Bader_charges_and_volumes_in_r²SCAN": "Si +0.19 e and 24.8 Å³; Te -0.64 e and 43.2 Å³", "elastic_dipole_eV": {"r²SCAN": [6.0, 5.1, 5.7, -1.7, 2.0, 3.9], "HSE06": [6.0, 5.8, 5.8, -1.8, 1.9, 3.4], "PBEsol": [5.1, 4.2, 5.0, -1.7, 1.7, 3.6]}, "relaxation_volume_Å3": {"r²SCAN": 22.2, "HSE06": 23.8, "PBEsol": 18.5}}, "hop": {"largest_moves_between_its_ends": "Si by (-2.2, -0.8, 0.0) Å, Te by (-0.7, -0.1, -1.3) Å and Cd by (0.9, 0.6, -0.8) Å", "barrier_eV": {"r²SCAN": 0.55, "HSE06": 0.52, "PBEsol": 0.37}, "migration_dipole_eV": {"r²SCAN": [-0.6, -1.5, -0.9, -1.7, 2.0, 3.9], "HSE06": [-0.8, -1.0, -1.0, -1.8, 1.9, 3.4], "PBEsol": [-0.7, -1.5, -0.8, -1.7, 1.7, 3.6]}, "migration_volume_Å3": {"r²SCAN": -3.8, "HSE06": -3.8, "PBEsol": -3.8}, "slopes_of_the_barrier": {"meV_per_%_of_biaxial_strain": {"(0 0 1)": {"r²SCAN": 9, "HSE06": 5, "PBEsol": 11}, "(0 1 0)": {"r²SCAN": -5, "HSE06": 5, "PBEsol": -6}, "(1 0 0)": {"r²SCAN": 15, "HSE06": 9, "PBEsol": 14}}, "meV_per_%_of_strain_under_uniaxial_stress": {"[1 1 0]": {"r²SCAN": -35, "HSE06": -32, "PBEsol": -31}, "[1 -1 0]": {"r²SCAN": 44, "HSE06": 37, "PBEsol": 42}, "[1 0 -1]": {"r²SCAN": 18, "HSE06": 21, "PBEsol": 14}, "[0 1 1]": {"r²SCAN": 25, "HSE06": 23, "PBEsol": 24}, "[0 1 -1]": {"r²SCAN": -9, "HSE06": -14, "PBEsol": -10}, "[1 0 1]": {"r²SCAN": -23, "HSE06": -16, "PBEsol": -20}}}, "classical_rates_with_an_assumed_prefactor_of_1e13_per_s": {"at_400_°C": {"log10_of_hops_per_s": {"r²SCAN": 8.9, "HSE06": 9.1, "PBEsol": 10.2}, "factor_at_1_GPa_of_pressure": {"r²SCAN": 1.5, "HSE06": 1.5, "PBEsol": 1.5}, "range_of_the_methods_in_decades": 1.4}}}, "agreement_of_the_methods": "Each of the defect's volumes and slopes has 3 methods. Of the 11 that aren't close to zero, they agree on every sign, and their range is a median 23% of the largest size.", "series_in_r²SCAN": {"hydrostatic_pressure": {"volume_change_%": [-1.5, 0.0, 1.5], "pressure_GPa": [0.63, 0.0, -0.58], "lowest_form": {"change_in_formation_energy_meV": [96, 0, -100], "mean_distance_from_Si_to_its_2_nearest_Cd_Å": [2.542, 2.546, 2.55]}, "saddle": {"change_in_formation_energy_meV": [82, 0, -85], "mean_distance_from_Si_to_its_1_nearest_Cd_Å": [2.509, 2.516, 2.521]}, "barrier_eV": [0.538, 0.552, 0.566]}, "biaxial_strain_on_(0 0 1)_unless_another_is_named": {"strain_%": [-2.0, -1.0, 0.0, 1.0, 2.0], "stress_GPa": [-0.84, -0.41, 0.0, 0.38, 0.74], "volume_change_per_unit_strain": 0.65, "lowest_form": {"plane": ["(0 0 1)", "(0 0 1)", null, "(0 1 0)", "(0 1 0)"], "change_in_formation_energy_meV": [-111, -53, 0, -91, -183], "mean_distance_from_Si_to_its_2_nearest_Cd_Å": [2.539, 2.543, 2.546, 2.547, 2.549]}, "saddle": {"plane": ["(1 0 0)", "(1 0 0)", null, "(0 1 0)", "(0 1 0)"], "change_in_formation_energy_meV": [38, 23, 0, -51, -100], "mean_distance_from_Si_to_its_1_nearest_Cd_Å": [2.505, 2.51, 2.516, 2.517, 2.498]}, "barrier_eV": [0.701, 0.628, 0.552, 0.591, 0.635]}, "uniaxial_stress_along_[1 1 0]_unless_another_is_named": {"strain_%": [-1.0, 0.0, 1.0], "stress_GPa": [-0.4, 0.0, 0.39], "volume_change_per_unit_strain": 0.33, "lowest_form": {"direction": ["[1 1 0]", null, "[0 1 -1]"], "change_in_formation_energy_meV": [-42, 0, -54], "mean_distance_from_Si_to_its_2_nearest_Cd_Å": [2.543, 2.546, 2.547]}, "saddle": {"direction": ["[1 -1 0]", null, "[1 1 0]"], "change_in_formation_energy_meV": [-25, 0, -57], "mean_distance_from_Si_to_its_1_nearest_Cd_Å": [2.515, 2.516, 2.517]}, "barrier_eV": [0.569, 0.552, 0.549]}}, "run_times": ["r²SCAN relaxation and search for lower states of the perfect supercell, in the DFT code (256 atoms): 874 s on 32 vCPUs (Intel Xeon).", "r²SCAN relaxation and search for lower states, in the DFT code (257 atoms): 1,006 s on 32 vCPUs (AMD EPYC 9755).", "r²SCAN relaxations and searches for lower states under strain of the perfect supercell, in the DFT code, 7 runs (256 atoms): 649 to 2,309 s each on 32 vCPUs (AMD EPYC, AMD EPYC 9755, Intel Xeon 6975P-C).", "r²SCAN relaxations and searches for lower states under strain, in the DFT code (257 atoms): 6,598 s on 32 vCPUs (AMD EPYC 9755).", "r²SCAN saddle search and search for lower states, in the DFT code (257 atoms): 5,324 s on 32 vCPUs (AMD EPYC 9755).", "r²SCAN saddle searches and searches for lower states under strain, in the DFT code (257 atoms): 16,609 s on 32 vCPUs (AMD EPYC 9755).", "HSE06 relaxation and search for lower states of the perfect supercell, in the DFT code (256 atoms): 171 s on one H100.", "HSE06 relaxation and search for lower states, in the DFT code (257 atoms): 188 s on one H100.", "HSE06 saddle search and search for lower states, in the DFT code (257 atoms): 863 s on one H100.", "PBEsol relaxation and search for lower states of the perfect supercell, in the DFT code (256 atoms): 576 s on 32 vCPUs (AMD EPYC 9755).", "PBEsol relaxation and search for lower states, in the DFT code (257 atoms): 564 s on 32 vCPUs (Intel Xeon 6975P-C).", "PBEsol saddle search and search for lower states, in the DFT code (257 atoms): 1,071 s on 32 vCPUs (AMD EPYC 9755)."]}